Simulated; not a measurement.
{"formula": "Sc2Ni4AlGe3", "space_group": "P-4m2", "property": "orbital make-up of the electronic states", "method": {"name": "r²SCAN, with Löwdin's projections of the states", "program": "our DFT code", "known_error": "In our tests on 61 crystals, our DFT code and VASP agreed within 0.05 eV on a centre and 1 point on a share nine times in ten, but another choice of orbitals often changes a share by 10 to 60% of itself, and typically moves a centre by 0.1 eV, or by 0.3 for an early metal's d and 0.7 for a metal's p."}, "notes": ["Our DFT code projects the states on free atoms' orbitals, made orthogonal by Löwdin's method, and our own script averages over energy, so counts and shares are approximate.", "A shell's centre is the mean energy of the middle 80% of its filled states, over all its element's atoms, and its marks are the means around their 10% and 90% points. Its count includes its share of the bonds, so a formally empty shell has one too.", "Energies are from the Fermi level, and states are counted down to −12 eV, or −17 for Sc 3d, Al 3p, Ge 4s and Ge 4p. A shell may have gaps between its marks, so its centre is a mean and needn't be a level. Weight in a distant band can pull a mark far out, and the centre too.", "Densities of states are of both spins, and are converged to about 5%, except beside narrow peaks and in dips. Those at the Fermi level are averaged over about 0.1 eV, so beside a steep edge they take in its tail.", "The rest of the states lies in shells that aren't named, such as most elements' outer s, or in no orbital, as between the atoms. Most metals' empty p shells aren't projected on, so their neighbours' counts and shares take in part of that weight.", "The d shell of Sc is wide enough to take in part of the neighbours' states, so its weight in the filled states and at the Fermi level can be too high."], "caution": "The crystal's structure or ground state is in some doubt; see the notes after the results.", "values": {"filled_shells": {"Sc 3d": {"electrons_per_atom": 1.8, "centre_eV": -2.11, "lower_mark_eV": -6.3, "upper_mark_eV": -0.3}, "Ni 3d": {"electrons_per_atom": 8.9, "centre_eV": -2.29, "lower_mark_eV": -3.8, "upper_mark_eV": -1.1}, "Al 3p": {"electrons_per_atom": 2.3, "centre_eV": -4.05, "lower_mark_eV": -10.2, "upper_mark_eV": -0.6}, "Ge 4s": {"electrons_per_atom": 1.4, "centre_eV": -9.44, "lower_mark_eV": -11.0, "upper_mark_eV": -4.6}, "Ge 4p": {"electrons_per_atom": 3.2, "centre_eV": -3.7, "lower_mark_eV": -6.1, "upper_mark_eV": -0.8}}, "states_at_the_fermi_level_per_eV_per_atom": 0.53, "mean_states_per_eV_per_atom_in_ranges_from_the_fermi_level": {"−1.5 to 0 eV": 0.67, "−0.3 to 0 eV": 0.51, "0 to 0.3 eV": 0.59, "0 to 1.5 eV": 0.43}, "shares_at_the_fermi_level_percent": {"Ni 3d": 40, "Sc 3d": 27, "Ge 4p": 19, "Al 3p": 5, "Ge 4s": 1, "the rest": 7}, "states_at_the_fermi_level_per_eV_per_atom_of_its_element": {"Sc 3d": 0.73, "Ni 3d": 0.53, "Al 3p": 0.28, "Ge 4s": 0.023, "Ge 4p": 0.34}}, "structure": {"cell": {"a": 3.816, "c": 10.088}, "sites": [["Sc", "2g", 0, 0.5, 0.248], ["Ni", "1a", 0, 0, 0], ["Ni", "1b", 0.5, 0.5, 0], ["Ni", "2g", 0, 0.5, 0.6402], ["Al", "1c", 0.5, 0.5, 0.5], ["Ge", "1d", 0, 0, 0.5], ["Ge", "2g", 0, 0.5, 0.8636]], "relaxed_in": "r²SCAN", "starting_structure": "a calculated one from the Alexandria database"}, "ground_state": {"method": "r²SCAN", "program": "our DFT code", "energy_above_hull_meV_per_atom": 76, "magnetic_order": "antiferromagnetic", "kind_of_order_is_decided_in_this_method": false}, "notes_on_the_results": {"notes": ["Within 1.5 eV of the Fermi level the density of states, per eV and atom and averaged over about 0.1 eV, is highest (1.02) at the lower end of that range. Within 1.5 eV of the Fermi level it is lowest (0.33) at the upper end of that range.", "The remaining notes are on the crystal's structure and ground state.", "The magnetic order is undecided, since the lowest states are too close to rank with confidence. DFT often gives a metal weak moments that the real one lacks, so this one's may not be real."]}, "run_times": {"this_property": ["Our DFT code, r²SCAN single point with density of states (20 atoms, 243 k-points, 1,156-point k-mesh for the density of states, spin-polarised): 60 s on 16 vCPUs (AMD EPYC)."]}}